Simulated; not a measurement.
{"formula": "SnS2", "space_group": "R-3m", "property": "doping limits", "method": {"name": "r²SCAN+rVV10 supercells of the charged native defects, at one k-point, corrected for their size, and set against HSE06's band edges", "program": "VASP 6.6.1, with our DFT code for the band edges and the permittivity, and pydefect 0.10.1 for the correction", "known_error": "Where two crystals' limits differed by 0.75 eV or more, the one with the lower value had reached the higher measured carrier density in 26 of 26 p-type pairs, mostly against three oxides, and 36 of 47 n-type ones, and in wide gaps the limits can be too hopeful by 0.7 eV or more."}, "notes": ["The limits are from vacancies of Sn and S; interstitial Sn and S; the antisites S on Sn and Sn on S. Net charges are in brackets, with any spin. With its electrons paired, each is taken at its usual charges. Unpaired electrons are tried where one of those states has a level for them. A listed state needn't be the defect's stable one anywhere in the gap, and at a high charge may include carriers that the host traps beside it. The supercell has 63 atoms, and its images lie 9.7 Å apart. There, at one mean-value k-point, away from Γ, VASP relaxed 39 defect structures with PBEsol, and then, with r²SCAN+rVV10, each defect's best at each charge that it held. A relaxation stops, often at its first step in the second functional, once it is predicted to gain under 4 meV more in the first or 8 meV in the second, and that gain is counted. One that runs out of steps may have up to 50 meV left. The size correction (after Kumagai and Oba) uses a static permittivity of 5.6 to 16.9 by axis.", "A limit is the Fermi level at which the first of these native defects costs nothing, and says nothing of whether a dopant dissolves or is shallow.", "The remaining notes are on the crystal's structure and ground state.", "The gap in r²SCAN+rVV10 is typically 20 to 30% too narrow, by our tests."], "structure": {"cell": {"a": 3.661, "c": 53.699}, "sites": [["Sn", "3a", 0, 0, 0], ["Sn", "6c", 0, 0, 0.4445], ["S", "6c", 0, 0, 0.1385], ["S", "6c", 0, 0, 0.2494], ["S", "6c", 0, 0, 0.3606]], "relaxed_in": "r²SCAN+rVV10", "starting_structure": "a calculated one from the Materials Cloud three-dimensional crystals database, as copied in the data set Massive Atomic Diversity"}, "values": {"host_band_gap_eV": 2.27, "p_type_limit_above_valence_band_eV": 1.22, "n_type_limit_below_conduction_band_eV": null, "growth_for_these_limits": "the best for each doping"}, "ground_state": {"method": "r²SCAN+rVV10", "program": "our DFT code", "energy_above_hull_meV_per_atom": 0, "magnetic_order": "none"}, "notes_on_the_results": {"notes": ["Aligned by the mean electrostatic potential, HSE06's valence-band top lies 0.39 eV below r²SCAN+rVV10's, and its conduction-band bottom 0.19 eV above r²SCAN+rVV10's, whose gap is 1.69 eV with the supercell's settings. These values leave out spin–orbit coupling, which hardly changes the ground state's gap. The chemical potentials are bounded by the crystal's competing phases, calculated in our DFT code with r²SCAN+rVV10 at 0 K. Any lower form of its own formula is ignored.", "p-type limit: 1.22 eV, counted from the valence-band top into the gap. With the Fermi level there, interstitial Sn (4+) costs nothing. This is in the growth that favours p-type doping most, with chemical potentials, counted from the elements at 0 K, of −1.56 eV for Sn and 0.00 eV for S, in equilibrium with elemental S.", "In that growth, with the Fermi level at the valence-band top, the formation energies, in the order in which the donors would pin it, are −4.88 eV for interstitial Sn (4+), −3.14 eV for interstitial Sn (3+, spin 1/2), −1.68 eV for interstitial Sn (2+), −0.56 eV for the S vacancy (2+), 0.75 eV for the S vacancy (+, spin 1/2) and 0.82 eV for interstitial Sn (+, spin 1/2). Interstitial Sn (4+) has 6 S at 2.57 to 2.61 Å.", "n-type limit: not settled, since the whole cell rearranged around interstitial S (2−), which might pin first. The structures that did settle put it at −0.60 eV or more, counted from the conduction-band bottom into the gap. Only with the Fermi level at that value would the Sn vacancy (4−) cost nothing. This is with chemical potentials, counted from the elements at 0 K, of −0.53 eV for Sn and −0.52 eV for S, in equilibrium with solid Sn₂S₃ from the Materials Project.", "In that growth, with the Fermi level at the conduction-band bottom, the formation energies, in the order in which the acceptors would pin it, are 2.39 eV for the Sn vacancy (4−), 1.70 eV for the S vacancy (2−), 3.32 eV for the Sn vacancy (3−, spin 1/2), 2.33 eV for Sn on S (2−) and 2.33 eV for Sn on S (−, spin 1/2). Around the Sn vacancy (4−), its 6 nearest S (at first 2.57 Å away) move about 0.1 Å outwards.", "Interstitial Sn (5+), S on Sn (2+) and S on Sn (+) are left out, since each doesn't hold that charge here, and takes electrons from the valence band or from distant atoms. The S vacancy (−), interstitial S (2−) and interstitial S (−) are left out, since each doesn't hold that charge here, and gives electrons to the conduction band or to distant atoms. Whether a defect holds a charge was tested only in PBEsol or r²SCAN, so a state that is left out might be held with the Fermi level between r²SCAN's band edge and HSE06's. A hole or an electron in a wide orbital that is made of a band's own states is taken to move with that band's edge from r²SCAN to HSE06. The formation energies above include that change, which is 0.19 eV for interstitial Sn (+, spin 1/2), 0.37 eV for the S vacancy (2−) and 0.37 eV for Sn on S (2−)."]}, "run_times": {"this_property": ["Our DFT code, r²SCAN single point, 2 runs (9 atoms): 4 s (49 k-points) and 8 s (200 k-points) on 4 vCPUs (AMD EPYC).", "Our DFT code, r²SCAN single point with band energies, 3 runs (9 atoms): from 6 s (49 k-points, bands at 28 k-points) to 8 s (49 k-points, bands at 39 k-points) on 4 vCPUs (AMD EPYC), summing to 21 s.", "Our DFT code, HSE06 single point with band energies (9 atoms, 49 k-points, bands at 2 k-points): 26 s on 16 vCPUs (AMD EPYC).", "Our DFT code, r²SCAN DFPT Γ-point phonons, permittivity and Born charges with their ground state (9 atoms, 100 k-points, further k-points of its own for the field's response): 23 s on 16 vCPUs (AMD EPYC).", "pydefect, finite-size charge corrections, 50 runs: 2 to 5 s each on 4 vCPUs, summing to 2.7 min.", "Its runs, timed or not, include those on the perfect crystal, and any on an element, but not those behind its hull of competing phases."]}}